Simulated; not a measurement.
{"formula": "La2Pt4AgSi3", "space_group": "P-4m2", "property": "orbital make-up of the electronic states", "method": {"name": "r²SCAN, with Löwdin's projections of the states", "program": "our DFT code", "known_error": "In our tests on 61 crystals, our DFT code and VASP agreed within 0.05 eV on a centre and 1 point on a share nine times in ten, but another choice of orbitals often changes a share by 10 to 60% of itself, and typically moves a centre by 0.1 eV, or by 0.3 for an early metal's d and 0.7 for a metal's p."}, "notes": ["Our DFT code projects the states on free atoms' orbitals, made orthogonal by Löwdin's method, and our own script averages over energy, so counts and shares are approximate.", "A shell's centre is the mean energy of the middle 80% of its filled states, over all its element's atoms, and its marks are the means around their 10% and 90% points. Its count includes its share of the bonds, so a formally empty shell has one too.", "Energies are from the Fermi level, and states are counted down to −12 eV, or −17 for La 5d and Si 3p. A shell may have gaps between its marks, so its centre is a mean and needn't be a level. Weight in a distant band can pull a mark far out, and the centre too.", "Densities of states are of both spins, and are converged to about 5%, except beside narrow peaks and in dips. Those at the Fermi level are averaged over about 0.1 eV, so beside a steep edge they take in its tail.", "The rest of the states lies in shells that aren't named, such as most elements' outer s, or in no orbital, as between the atoms. Most metals' empty p shells aren't projected on, so their neighbours' counts and shares take in part of that weight.", "The d shell of La is wide enough to take in part of the neighbours' states, so its weight in the filled states and at the Fermi level can be too high.", "The f shell of La is empty in the free atom, so its count is mixed in from other states, and its weight in the filled states and at the Fermi level depends much on the projection.", "These states are calculated without spin–orbit coupling, which would split Pt 5d."], "structure": {"cell": {"a": 4.329, "c": 10.133}, "sites": [["La", "2g", 0, 0.5, 0.254], ["Pt", "1a", 0, 0, 0], ["Pt", "1b", 0.5, 0.5, 0], ["Pt", "2g", 0, 0.5, 0.6461], ["Ag", "1c", 0.5, 0.5, 0.5], ["Si", "1d", 0, 0, 0.5], ["Si", "2g", 0, 0.5, 0.8785]], "relaxed_in": "r²SCAN", "starting_structure": "a calculated one from the Alexandria database"}, "values": {"filled_shells": {"La 5d": {"electrons_per_atom": 2.1, "centre_eV": -2.96, "lower_mark_eV": -7.5, "upper_mark_eV": -0.3}, "La 4f": {"electrons_per_atom": 0.2, "centre_eV": -2.32, "lower_mark_eV": -5.5, "upper_mark_eV": -0.3}, "Pt 5d": {"electrons_per_atom": 9.0, "centre_eV": -3.88, "lower_mark_eV": -5.8, "upper_mark_eV": -2.0}, "Ag 4d": {"electrons_per_atom": 9.7, "centre_eV": -5.14, "lower_mark_eV": -6.1, "upper_mark_eV": -2.7}, "Si 3p": {"electrons_per_atom": 2.8, "centre_eV": -3.78, "lower_mark_eV": -6.4, "upper_mark_eV": -0.5}}, "states_at_the_fermi_level_per_eV_per_atom": 0.39, "mean_states_per_eV_per_atom_in_ranges_from_the_fermi_level": {"−1.5 to 0 eV": 0.48, "−0.3 to 0 eV": 0.5, "0 to 0.3 eV": 0.4, "0 to 1.5 eV": 0.44}, "shares_at_the_fermi_level_percent": {"Si 3p": 28, "Pt 5d": 28, "La 5d": 25, "La 4f": 3, "Ag 4d": 1, "the rest": 14}, "states_at_the_fermi_level_per_eV_per_atom_of_its_element": {"La 5d": 0.49, "La 4f": 0.062, "Pt 5d": 0.27, "Ag 4d": 0.058, "Si 3p": 0.37}}, "ground_state": {"method": "r²SCAN", "program": "our DFT code", "energy_above_hull_meV_per_atom": 73, "magnetic_order": "none"}, "notes_on_the_results": {"notes": ["Within 1.5 eV of the Fermi level the density of states, per eV and atom and averaged over about 0.1 eV, is highest (0.70) at −0.60 eV. Within 1.5 eV of the Fermi level it is lowest (0.28) at −1.40 eV."]}, "run_times": {"this_property": ["Our DFT code, r²SCAN single point with density of states (10 atoms, 256 k-points, 1,575-point k-mesh for the density of states): 26 s on 16 vCPUs (AMD EPYC)."]}}